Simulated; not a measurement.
{"material": "amorphous SiO₂/largely crystalline HfO₂ with an oxide layer of 50% Be and 50% C, at 3.6×10¹⁴ cations/cm²", "family": "thinner and thicker dipole layers between amorphous silica and largely crystalline hafnia", "design": {"dopant": "Be", "codopant": "C", "share": 50, "cations": 4}, "added_cations_1e14_per_cm2": {"Be": 1.81, "C": 1.81}, "method": "Learned potentials made this structure. NEP89 quenched the two films, and PET-MAD relaxed them, and then, with every mass set to 25 u, melted the middle of the stack at 5000 K, held it at 3200 K for 4.5 ps, cooled it to 1400 K in 9 ps and then to 100 K, and relaxed it. r²SCAN at 500 eV (PAW, Γ point, dipole correction) then relaxed it for up to 12 steps, towards 0.12 eV/Å. Atoms tagged 0 stayed where the potentials put them, and those tagged 2 moved as one body. The undoped stacks' and crystalline oxides' values were calculated beforehand in the DFT code, with the same PAW files. A threshold shift is the vacuum step of a blank, which is the same stack with a layer of HfO₂, less this stack's. In trials with C alone, at eight cations a cell, no chain of bonds joined the silica to the hafnia in 12 of 16 cells. The shift of such a cell is that of two separate faces with the oxide between them, and not of a bonded gate stack. About half of the carbon was free CO₂. The blank's layer has as many cations as this one. What HSE06 adds to the blank is taken from a blank with eight. No cell was tested for whether bonds still join the silica to the hafnia.", "check_against_measurements": "At this dose the method failed its check. With La, Al and Y, mean shifts from the blank were 0.165 V off, where predicting no shift gives 0.166, though the three came out in the measured order. From the stack with no layer, which wasn't the check's zero, they were 0.05 V off. The measured values were interpolated or scaled from other doses, and the other elements and quantities are unchecked at this one. No measured shift was compared for Be. No measured shift was compared for C.", "limits": "There is no silicon channel, gate metal or fixed charge, and the layer was put at the interface by hand. The potentials have no explicit long-range electrostatics. PET-MAD's energies favour large dipoles more than r²SCAN's do, so it probably exaggerates differences between layers. The slab's free faces can set its gap. The melt's height is fixed by an assumed volume for each oxide, which the added thickness mostly repeats.", "note": "This is one small glass. Its step scatters from glass to glass by 0.6 to 1.2 V, depending on the layer, so only the mean of many is a prediction. A state's shares are as the DFT code divides it among the atoms, and another division would give other shares.", "zero_of_the_shifts": "The blank only adds HfO₂ to HfO₂, which should shift nothing, yet its vacuum step lies 0.21 ± 0.05 V from that of the stack with no layer, for an unknown cause. So the zero of these shifts is unsure by about that much, and those from the blank were mostly more negative than the measured ones. This layer's mean shift is negative from the blank and positive from the stack with no layer, so the calculation doesn't show which way it moves a threshold.", "threshold_shift_of_all_cells_V": {"mean": -0.078, "standard_error": 0.097, "cells": 120, "mean_from_the_stack_with_no_layer": 0.145}, "r2SCAN": {"vacuum_step_hafnia_less_silica_eV": -3.71, "slab_gap_eV": 2.709, "highest_filled_state_shares": {"O": 0.95, "Si": 0.03, "Hf": 0.0, "C": 0.0, "Be": 0.02}, "lowest_empty_state_shares": {"O": 0.4, "Si": 0.0, "Hf": 0.6, "C": 0.0, "Be": 0.0}, "threshold_shift_V": 1.977, "largest_force_left_eV_per_angstrom": 0.634, "dopants": {"Be": {"effective_coordination_number": 2.78, "oxygen_bond_angstrom": 1.55, "share_of_its_oxygens_on_Si": 1.0, "share_of_its_oxygens_on_Hf": 0.0}, "C": {"effective_coordination_number": 1.99, "oxygen_bond_angstrom": 1.158, "share_of_its_oxygens_on_Si": 0.0, "share_of_its_oxygens_on_Hf": 0.5}}, "Si_O_Si_bridges": 43, "oxygens_on_one_Si": 10, "O_O_bonds": 0}, "structure_from_the_learned_potentials": {"cell_angstrom": [10.5, 10.5, 28.0], "elements": "O O O O Si O O Si Si Si O O Si O O O O Si Si O O O O O Si Si O Si O O O O O Si Si Si O Si Si Si Si O O O O O O Si O O O O O O O O O O Si Si Si O O Si O O Si O O O Si O O O O O Hf O O Hf O O O O Hf O O O O O O O Hf O Hf O Hf O O Hf O O Hf Hf Hf Hf O Hf Hf O O Hf O O Hf O O O O O O Hf Hf O Hf O O O O O Hf Hf Hf O O Hf O Hf O O Hf O O O O O C Be Be O O C O O", "tags": "1011010000011000100100010110010101111111100011011001010111101110100100012111122221221221111122111222111211122112121221212111211212122222122112221111111111", "positions_angstrom": [[2.584, 6.867, 10.393], [8.428, 9.501, 7.553], [1.311, 2.381, 9.727], [3.799, 5.577, 12.386], [6.46, 1.243, 6.077], [7.387, 6.806, 12.024], [7.334, 5.438, 5.794], [0.918, 10.482, 6.591], [5.293, 10.36, 8.321], [8.407, 6.592, 6.252], [3.147, 2.494, 6.16], [0.528, 0.776, 18.826], [6.614, 7.976, 11.273], [2.041, 4.934, 6.13], [6.105, 4.55, 8.043], [6.341, 0.931, 7.669], [5.224, 0.024, 9.943], [0.314, 2.493, 8.404], [7.405, 8.448, 8.249], [1.48, 10.351, 10.284], [0.814, 1.424, 7.313], [8.409, 8.034, 5.422], [5.873, 8.886, 7.86], [4.738, 5.421, 9.99], [0.693, 5.272, 6.998], [5.514, 0.182, 11.56], [3.822, 2.918, 13.003], [3.574, 0.929, 6.205], [9.287, 2.164, 8.797], [5.44, 2.968, 10.049], [3.861, 0.274, 7.681], [3.492, 1.039, 14.798], [2.281, 0.068, 5.693], [0.45, 9.462, 9.375], [2.729, 6.27, 15.106], [3.062, 4.336, 13.13], [9.632, 5.57, 13.024], [1.088, 6.548, 9.814], [9.063, 1.183, 10.068], [10.225, 6.094, 14.462], [3.358, 1.353, 13.19], [7.872, 6.982, 7.744], [10.147, 10.115, 5.642], [5.003, 0.852, 5.407], [6.507, 9.465, 12.002], [0.3, 7.97, 9.905], [0.218, 3.897, 7.662], [6.675, 2.73, 11.134], [1.9, 1.384, 12.411], [9.927, 5.966, 6.227], [1.153, 6.205, 8.225], [5.008, 7.648, 11.15], [7.592, 0.254, 5.416], [4.113, 0.151, 12.393], [3.555, 4.084, 8.17], [6.022, 1.636, 12.167], [7.426, 4.032, 11.688], [7.574, 1.546, 10.421], [1.155, 1.296, 10.979], [6.264, 4.364, 6.412], [4.0, 6.405, 10.994], [9.508, 10.19, 9.636], [0.345, 5.433, 10.66], [4.898, 4.13, 9.084], [10.065, 1.479, 11.33], [6.743, 2.852, 5.962], [3.355, 4.049, 6.545], [3.334, 4.792, 14.75], [0.94, 9.397, 7.795], [4.732, 4.597, 5.856], [8.635, 9.6, 5.944], [7.357, 8.326, 9.855], [4.483, 9.563, 20.778], [5.675, 9.739, 15.564], [0.298, 9.646, 16.951], [5.422, 2.658, 16.726], [9.44, 4.14, 17.184], [7.252, 0.817, 22.538], [1.954, 9.561, 20.572], [0.712, 2.563, 22.16], [7.252, 7.819, 22.549], [8.292, 7.861, 18.928], [7.252, 4.312, 22.544], [4.808, 4.317, 22.586], [4.053, 1.054, 16.726], [4.808, 7.811, 22.589], [4.487, 2.565, 20.773], [8.227, 9.645, 16.931], [5.763, 0.642, 18.128], [5.762, 4.242, 18.671], [0.21, 2.476, 17.02], [7.429, 0.081, 14.314], [5.957, 2.564, 22.166], [9.73, 9.563, 20.781], [4.318, 4.268, 17.21], [3.085, 4.358, 18.9], [6.826, 2.494, 18.376], [4.81, 0.816, 22.589], [7.203, 6.072, 20.589], [5.955, 9.563, 22.17], [0.485, 4.442, 18.522], [0.509, 7.581, 18.257], [9.63, 0.796, 17.326], [0.707, 6.064, 22.162], [1.629, 2.548, 18.484], [1.756, 9.611, 18.405], [8.299, 0.842, 18.945], [3.369, 7.813, 21.058], [5.951, 6.064, 22.17], [8.243, 4.254, 18.925], [10.2, 4.885, 15.547], [8.616, 7.815, 21.071], [8.206, 2.488, 16.916], [7.202, 9.565, 20.585], [6.925, 6.046, 18.44], [4.486, 6.066, 20.77], [10.064, 4.317, 22.591], [3.284, 9.592, 17.023], [2.005, 7.817, 22.536], [2.898, 2.696, 16.941], [9.732, 6.067, 20.777], [1.669, 6.033, 18.584], [7.009, 9.61, 18.54], [3.024, 0.882, 18.781], [3.372, 4.315, 21.054], [3.055, 7.743, 18.86], [1.514, 4.285, 12.804], [1.958, 2.566, 20.572], [5.823, 8.043, 18.225], [2.005, 4.31, 22.529], [4.181, 7.731, 17.076], [3.374, 0.814, 21.055], [8.62, 4.316, 21.069], [10.065, 0.815, 22.589], [9.734, 2.567, 20.777], [0.71, 9.561, 22.162], [9.54, 7.41, 15.134], [8.622, 0.815, 21.066], [2.005, 0.812, 22.526], [2.7, 6.03, 16.811], [9.418, 7.969, 17.016], [1.956, 6.07, 20.576], [10.063, 7.812, 22.593], [7.207, 2.569, 20.583], [8.401, 6.049, 17.128], [9.914, 0.889, 14.972], [6.563, 10.138, 14.911], [8.029, 5.436, 12.154], [0.369, 5.01, 12.097], [1.326, 6.56, 14.406], [9.233, 2.708, 13.715], [9.583, 1.803, 14.315], [3.754, 7.496, 15.126], [5.376, 5.99, 16.957]]}, "structure_after_r2SCAN": {"cell_angstrom": [10.5, 10.5, 28.0], "elements": "O O O O Si O O Si Si Si O O Si O O O O Si Si O O O O O Si Si O Si O O O O O Si Si Si O Si Si Si Si O O O O O O Si O O O O O O O O O O Si Si Si O O Si O O Si O O O Si O O O O O Hf O O Hf O O O O Hf O O O O O O O Hf O Hf O Hf O O Hf O O Hf Hf Hf Hf O Hf Hf O O Hf O O Hf O O O O O O Hf Hf O Hf O O O O O Hf Hf Hf O O Hf O Hf O O Hf O O O O O C Be Be O O C O O", "tags": "1011010000011000100100010110010101111111100011011001010111101110100100012111122221221221111122111222111211122112121221212111211212122222122112221111111111", "positions_angstrom": [[2.474, 6.728, 10.431], [8.428, 9.501, 7.553], [1.268, 2.408, 9.751], [3.63, 5.53, 12.446], [6.46, 1.243, 6.077], [7.162, 6.722, 11.955], [7.334, 5.438, 5.794], [0.918, 10.482, 6.591], [5.293, 10.36, 8.321], [8.407, 6.592, 6.252], [3.147, 2.494, 6.16], [-0.499, 0.78, 18.553], [6.465, 7.95, 11.228], [2.041, 4.934, 6.13], [6.105, 4.55, 8.043], [6.341, 0.931, 7.669], [5.157, -0.025, 9.941], [0.314, 2.493, 8.404], [7.405, 8.448, 8.249], [1.418, 10.36, 10.273], [0.814, 1.424, 7.313], [8.409, 8.034, 5.422], [5.873, 8.886, 7.86], [4.72, 5.321, 10.117], [0.693, 5.272, 6.998], [5.407, 0.135, 11.544], [3.628, 2.895, 13.086], [3.574, 0.929, 6.205], [9.287, 2.164, 8.797], [5.324, 2.837, 9.923], [3.861, 0.274, 7.681], [3.096, 0.899, 14.704], [2.281, 0.068, 5.693], [0.422, 9.452, 9.352], [1.99, 6.248, 14.884], [2.795, 4.282, 13.054], [9.222, 5.375, 12.794], [0.989, 6.52, 9.794], [8.993, 1.141, 10.005], [9.546, 6.052, 14.227], [3.16, 1.315, 13.119], [7.872, 6.982, 7.744], [10.147, 10.115, 5.642], [5.003, 0.852, 5.407], [6.371, 9.408, 12.025], [0.277, 7.971, 9.914], [0.218, 3.897, 7.662], [6.56, 2.618, 10.98], [1.732, 1.377, 12.381], [9.927, 5.966, 6.227], [1.153, 6.205, 8.225], [4.845, 7.632, 11.132], [7.592, 0.254, 5.416], [3.992, 0.144, 12.374], [3.555, 4.084, 8.17], [5.928, 1.601, 12.094], [7.255, 3.958, 11.471], [7.483, 1.436, 10.322], [1.034, 1.293, 10.939], [6.264, 4.364, 6.412], [3.9, 6.334, 11.028], [9.47, 10.154, 9.612], [0.13, 5.433, 10.562], [4.898, 4.13, 9.084], [9.947, 1.458, 11.299], [6.743, 2.852, 5.962], [3.355, 4.049, 6.545], [2.744, 4.79, 14.716], [0.94, 9.397, 7.795], [4.732, 4.597, 5.856], [8.635, 9.6, 5.944], [7.288, 8.318, 9.863], [3.399, 9.569, 20.522], [4.776, 9.228, 15.615], [-0.704, 9.642, 16.689], [4.445, 2.688, 16.573], [8.452, 4.157, 16.907], [6.168, 0.822, 22.281], [0.87, 9.567, 20.315], [-0.372, 2.569, 21.904], [6.167, 7.825, 22.293], [7.291, 7.854, 18.675], [6.167, 4.318, 22.288], [3.724, 4.323, 22.33], [3.118, 1.057, 16.648], [3.724, 7.817, 22.332], [3.403, 2.571, 20.516], [7.25, 9.598, 16.676], [4.777, 0.618, 17.896], [4.763, 4.284, 18.453], [-0.801, 2.458, 16.733], [6.087, 0.225, 14.42], [4.873, 2.57, 21.91], [8.646, 9.568, 20.524], [3.334, 4.298, 16.953], [2.052, 4.366, 18.641], [5.838, 2.537, 18.129], [3.726, 0.822, 22.332], [6.119, 6.078, 20.332], [4.871, 9.569, 21.913], [-0.534, 4.436, 18.268], [-0.515, 7.559, 17.977], [8.61, 0.788, 17.059], [-0.378, 6.07, 21.906], [0.599, 2.556, 18.205], [0.714, 9.593, 18.147], [7.277, 0.83, 18.688], [2.285, 7.819, 20.801], [4.867, 6.07, 21.913], [7.239, 4.258, 18.663], [9.44, 4.943, 15.412], [7.532, 7.821, 20.815], [7.206, 2.508, 16.665], [6.117, 9.571, 20.328], [5.917, 6.066, 18.184], [3.402, 6.071, 20.513], [8.98, 4.323, 22.335], [2.248, 9.613, 16.817], [0.921, 7.823, 22.279], [1.912, 2.678, 16.697], [8.648, 6.073, 20.52], [0.669, 6.029, 18.301], [6.023, 9.572, 18.284], [1.993, 0.89, 18.599], [2.288, 4.321, 20.798], [2.009, 7.751, 18.629], [1.279, 4.213, 12.625], [0.874, 2.572, 20.315], [4.788, 8.016, 18.165], [0.921, 4.316, 22.272], [3.236, 7.798, 16.865], [2.29, 0.82, 20.799], [7.536, 4.322, 20.813], [8.981, 0.821, 22.333], [8.65, 2.573, 20.521], [-0.374, 9.567, 21.905], [8.806, 7.369, 14.842], [7.538, 0.821, 20.81], [0.921, 0.817, 22.269], [1.769, 6.081, 16.572], [8.454, 7.935, 16.688], [0.872, 6.076, 20.32], [8.979, 7.818, 22.337], [6.123, 2.575, 20.326], [7.394, 6.054, 16.831], [8.795, 0.732, 14.702], [5.429, 9.962, 14.971], [7.784, 5.339, 11.937], [0.093, 4.914, 11.949], [0.629, 6.488, 14.126], [8.584, 2.715, 13.529], [8.698, 1.733, 14.09], [2.933, 7.52, 14.91], [4.401, 6.037, 16.766]]}, "run_times": ["melt and quench of 2 cells with the learned potential PET-MAD, 64 runs (154 atoms): 2,190 to 4,213 s each on 4 vCPUs (AMD EPYC, Intel Xeon).", "r²SCAN relaxation, 121 runs (154 atoms): 111 to 4,008 s each on 16 vCPUs (AMD EPYC, Intel Xeon).", "HSE06 single point, 4 runs (154 atoms): 328 to 388 s each on 16 vCPUs (AMD EPYC)."]}